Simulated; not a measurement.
{"formula": "Ba3ScRu2O9", "space_group": "P-3m1", "property": "orbital make-up of the electronic states", "method": {"name": "r²SCAN, with Löwdin's projections of the states", "program": "our DFT code", "known_error": "In our tests on 61 crystals, our DFT code and VASP agreed within 0.05 eV on a centre and 1 point on a share nine times in ten, but another choice of orbitals often changes a share by 10 to 60% of itself, and typically moves a centre by 0.1 eV, or by 0.3 for an early metal's d and 0.7 for a metal's p."}, "notes": ["Our DFT code projects the states on free atoms' orbitals, made orthogonal by Löwdin's method, and our own script averages over energy, so counts and shares are approximate.", "A shell's centre is the mean energy of the middle 80% of its filled states, over all its element's atoms, and its marks are the means around their 10% and 90% points. Its count includes its share of the bonds, so a formally empty shell has one too.", "What a shell has below the lowest energy that is counted, as in the 2s bands of N, O and F, is left out, so its count can be short.", "Energies are from the Fermi level, and states are counted down to −12 eV, or −17 for Ba 5p. A shell may have gaps between its marks, so its centre is a mean and needn't be a level. Weight in a distant band can pull a mark far out, and the centre too.", "Densities of states are of both spins, and are converged to about 5%, except beside narrow peaks and in dips. Those at the Fermi level are averaged over about 0.1 eV, so beside a steep edge they take in its tail.", "The rest of the states lies in shells that aren't named, such as most elements' outer s, or in no orbital, as between the atoms. Most metals' empty p shells aren't projected on, so their neighbours' counts and shares take in part of that weight.", "The empty d shell of Ba is projected on for the shares, and not for the counts.", "The d shells of Ba and Sc are wide enough to take in part of the neighbours' states, so their weight in the filled states and at the Fermi level can be too high.", "These states are calculated without spin–orbit coupling, which would split Ba 5p.", "The remaining notes are on the crystal's structure and ground state.", "Without a U, r²SCAN can turn an insulating oxide or halide with moments into a metal.", "r²SCAN can give a metal moments that are too large, or that the real one lacks, and can choose the wrong order."], "caution": "The crystal's structure or ground state is in some doubt; see the notes after the results.", "structure": {"cell": {"a": 5.727, "c": 7.021}, "sites": [["Ba", "1a", 0, 0, 0], ["Ba", "2d", "1/3", "2/3", 0.3311], ["Sc", "1b", 0, 0, 0.5], ["Ru", "2d", "1/3", "2/3", 0.833], ["O", "3e", 0.5, 0, 0], ["O", "6i", 0.1723, 0.8277, 0.6737]], "relaxed_in": "r²SCAN", "starting_structure": "a calculated one from the Alexandria database"}, "values": {"filled_shells": {"Ba 5p": {"electrons_per_atom": 5.9, "centre_eV": -11.69, "lower_mark_eV": -12.0, "upper_mark_eV": -10.1}, "Sc 3d": {"electrons_per_atom": 1.3, "centre_eV": -4.01, "lower_mark_eV": -6.4, "upper_mark_eV": -1.8}, "Ru 4d": {"electrons_per_atom": 5.8, "centre_eV": -4.33, "lower_mark_eV": -6.8, "upper_mark_eV": -0.6}, "O 2p": {"electrons_per_atom": 5.0, "centre_eV": -3.59, "lower_mark_eV": -6.1, "upper_mark_eV": -1.7}}, "states_at_the_fermi_level_per_eV_per_atom": 0.18, "mean_states_per_eV_per_atom_in_ranges_from_the_fermi_level": {"−1.5 to 0 eV": 0.26, "−0.3 to 0 eV": 0.22, "0 to 0.3 eV": 0.15, "0 to 1.5 eV": 0.22}, "shares_at_the_fermi_level_percent": {"Ru 4d": 63, "O 2p": 30, "Ba 5d": 3, "Sc 3d": 2, "the rest": 2}, "states_at_the_fermi_level_per_eV_per_atom_of_its_element": {"Ba 5d": 0.025, "Sc 3d": 0.066, "Ru 4d": 0.84, "O 2p": 0.087}}, "ground_state": {"method": "r²SCAN", "program": "our DFT code", "energy_above_hull_meV_per_atom": 6, "magnetic_order": "antiferromagnetic", "kind_of_order_is_decided_in_this_method": false}, "notes_on_the_results": {"notes": ["Within 1.5 eV of the Fermi level the density of states, per eV and atom and averaged over about 0.1 eV, is highest (0.73) at +0.95 eV. It stays above half of that from +0.83 to +1.13 eV. Unaveraged, it is under 0.002, as in a gap or a very light band, from about +1.16 to +1.51 eV.", "The remaining notes are on the crystal's structure and ground state.", "The magnetic order is undecided, since the lowest states are too close to rank with confidence.", "The Ru ions lie on a symmetry axis and, by a rough count from the net moment, may have their d level partly filled, and no run started from a Jahn–Teller distortion that alternates from ion to ion. So r²SCAN could have missed a gap that needs such a distortion, or an order of the orbitals or charges.", "The ground state leaves out spin–orbit coupling, which is strong on Ru, and can change or remove the moments, and with them the order and any gap."]}, "run_times": {"this_property": ["Our DFT code, r²SCAN single point with density of states, 2 runs (30 atoms, 147 k-points, 845-point k-mesh for the density of states, spin-polarised): 62 to 66 s each on 16 vCPUs (AMD EPYC).", "Of these, the runs added for the analysis of the shells (methods run: r²SCAN) used 18 vCPU-minutes.", "Of these, the runs added for the analysis of the Fermi level (methods run: r²SCAN) used 17 vCPU-minutes.", "A calculation may also rest on runs that weren't added for it."]}}